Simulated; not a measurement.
{"formula": "Ba12SrAg6", "space_group": "Im-3", "property": "orbital make-up of the electronic states", "method": {"name": "r²SCAN, with Löwdin's projections of the states", "program": "our DFT code", "known_error": "In our tests on 61 crystals, our DFT code and VASP agreed within 0.05 eV on a centre and 1 point on a share nine times in ten, but another choice of orbitals often changes a share by 10 to 60% of itself, and typically moves a centre by 0.1 eV, or by 0.3 for an early metal's d and 0.7 for a metal's p."}, "notes": ["Our DFT code projects the states on free atoms' orbitals, made orthogonal by Löwdin's method, and our own script averages over energy, so counts and shares are approximate.", "The remaining notes are on the crystal's structure and ground state.", "r²SCAN can give a metal moments that are too large, or that the real one lacks, and can choose the wrong order."], "caution": "Some of these results are doubtful; see the notes after them.", "structure": {"cell": {"a": 12.243}, "sites": [["Ba", "24g", 0, 0.1818, 0.3159], ["Sr", "2a", 0, 0, 0], ["Ag", "12e", 0.116, 0, 0.5]], "relaxed_in": "r²SCAN", "starting_structure": "a calculated one from the Alexandria database"}, "values": {"filled_shells": null, "shares_at_the_fermi_level_percent": null}, "ground_state": {"method": "r²SCAN", "program": "our DFT code", "energy_above_hull_meV_per_atom": 19, "magnetic_order": "ferromagnetic", "kind_of_order_is_decided_in_this_method": false}, "notes_on_the_results": {"notes": ["A run for this analysis departs from the ground state's: a moment differs by 0.84 μB. So one of the two isn't converged, or they are in different states. For that reason its figures, which follow, don't count as the crystal's values. Filled states per atom, of the shells that this analysis covers, with their centre, and in brackets their mean energies around the 10% and the 90% mark: Ba 5p, 6.0 electrons at −14.67 eV (−14.82 to −14.56); Ag 4d, 9.9 electrons at −5.07 eV (−5.54 to −4.67). Energies are from the Fermi level, and states are counted down to −12 eV, or −17 for Ba 5p. A shell may have gaps between its marks, and a little weight in a distant band can pull either one far out.", "A run for this analysis departs from the ground state's: a moment differs by 0.84 μB. So one of the two isn't converged, or they are in different states. For that reason its figures, which follow, don't count as the crystal's values. States at the Fermi level, per eV and per atom of each element: Ba 5d 1.014, Sr 4d 0.554 and Ag 4d 0.018. So the states there are 77% Ba 5d, 3% Sr 4d, 1% Ag 4d and 19% in other orbitals. The d shells of Ba and Sr are wide enough to take in part of their neighbours' states, so their shares can be too high. All the states, of both spins, per eV and atom: 0.835 at the Fermi level. Below it they average 0.856 over 0.3 eV and 0.630 over 1.5 eV, and above it 1.334 and 1.433. Within 1.5 eV of the Fermi level, and averaged over about 0.1 eV, that density is highest (2.24) at +0.85 eV, and stays above half of that from +0.08 to +1.08 eV. Unaveraged, it is under 0.002, as in a gap or a very light band, from about −1.72 to −1.37 eV.", "The remaining notes are on the crystal's structure and ground state.", "The magnetic order is undecided, since no order with opposed spins was tried."]}, "run_times": {"this_property": ["Our DFT code, r²SCAN single point with density of states, 8 runs (19 atoms, 8×8×8 k-mesh for the density of states, spin-polarised): from 77 s (4×4×4 k-mesh) to 4.3 min (7×7×7 k-mesh) on 16 vCPUs (AMD EPYC), summing to 20 min.", "Of these, the runs added for the analysis of the shells (methods run: r²SCAN) used 2.7 vCPU-hours.", "Of these, the runs added for the analysis of the Fermi level (methods run: r²SCAN) used 2.6 vCPU-hours.", "A calculation may also rest on runs that weren't added for it."]}}